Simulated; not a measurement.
{"formula": "Cr5Te6Se2", "space_group": "C2/m", "property": "plasma frequency and Fermi velocity", "method": {"name": "r²SCAN", "program": "The DFT code and BoltzTraP2 26.3.1", "known_error": "In our tests on 28 metals, its plasma frequencies missed the measured ones by 13% in the median and were mostly too high, most of all in the magnets Fe and FeSn, at 1.7 and 2.6 times the measured."}, "notes": ["BoltzTraP2 interpolated the bands from 185 irreducible k-points. The sums over the Fermi surface are at 300 K, without spin–orbit coupling. The plasma frequency is Drude's, unscreened. All electrons are taken to have one mean free path λ, which isn't calculated. Correlations that make electrons heavier are left out.", "These are the figures of the magnetic order that is given, and can change much with that order.", "The remaining notes are on the crystal's structure and ground state.", "Without a U, r²SCAN can turn an insulating sulfide or selenide with moments into a metal, as r²SCAN did GaV₄S₈ in our tests, though most such metals had no gap in HSE06 either.", "r²SCAN can give a metal moments that are too large, or that the real one lacks, and can choose the wrong order.", "r²SCAN's large moments on Cr made several metals' volumes over 5% too large in our tests."], "structure": {"cell": {"a": 12.368, "b": 7.804, "c": 8.989, "beta": 131.72}, "sites": [["Cr", "2a", 0, 0, 0], ["Cr", "4h", 0, 0.2785, 0.5], ["Cr", "4i", 0.2717, 0, 0.0211], ["Te", "4i", 0.0225, 0, 0.3238], ["Te", "8j", 0.2097, 0.2484, 0.1729], ["Se", "4i", 0.4696, 0, 0.6678]], "relaxed_in": "r²SCAN", "starting_structure": "a calculated one from the Open Quantum Materials Database"}, "values": {"plasma_frequency_eV": 2.15, "rms_fermi_velocity_1e5_m_per_s": 3.8, "resistivity_times_mean_free_path_1e-16_ohm_m2": 43.3, "lowest_plasma_frequency_eV": 2.02, "highest_plasma_frequency_eV": 2.35, "resistivity_times_mean_free_path_along_best_axis_1e-16_ohm_m2": 35.5, "resistivity_times_mean_free_path_along_worst_axis_1e-16_ohm_m2": 49.1, "spin_polarisation_of_current_percent": 41}, "ground_state": {"method": "r²SCAN", "program": "dft", "energy_above_hull_meV_per_atom": 10, "magnetic_order": "ferromagnetic"}, "notes_on_the_results": {"notes": ["The plasma frequency is 2.35 eV at 6° from the normal to the bc plane, 2.07 along b and 2.02 at 6° from c, with a root mean square of 2.15.", "The resistivity times λ is 35.5 × 10⁻¹⁶ Ω m² at 5° from the normal to the bc plane, 48.2 at 5° from c and 49.1 along b, with a harmonic mean of 43.3.", "The mean plasma frequency is 1.81 eV for the majority spin and 1.17 eV for the minority spin, which add in squares. In these sums the two spins have 0.24 and 0.07 states per eV and atom, with root-mean-square velocities of 3.60 and 4.48 × 10⁵ m/s. With one relaxation time, the current's spin polarisation is 41%, in favour of the majority spin."]}, "run_times": {"this_property": ["r²SCAN single point with band energies, 3 runs (13 atoms, 288 k-points, spin-polarised): from 42 s (bands at 70 k-points) to 1.8 min (bands at 320 k-points) on 16 vCPUs (AMD EPYC), summing to 3.6 min.", "BoltzTraP2, band interpolation and Boltzmann transport, 2 runs (13 atoms): 4 s (10 bands, 70 irreducible k-points) and 5 s (9 bands, 185 irreducible k-points) on 4 vCPUs (Intel Xeon).", "Together these used 59 vCPU-minutes."]}}